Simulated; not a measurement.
{"material": "amorphous SiO₂/largely crystalline HfO₂ with an oxide layer of 75% Pr and 25% Gd", "family": "dipole layers between amorphous silica and largely crystalline hafnia", "design": {"dopant": "Pr", "codopant": "Gd", "share": 25}, "added_cations_1e14_per_cm2": {"Gd": 1.81, "Pr": 5.44}, "method": "Learned potentials made this structure. NEP89 quenched the two films, and PET-MAD relaxed them, and then, with every mass set to 25 u, melted the middle of the stack at 5000 K, held it at 3200 K for 4.5 ps, cooled it to 1400 K in 9 ps and then to 100 K, and relaxed it. r²SCAN in VASP at 420 eV (PAW, Γ point, dipole correction) then relaxed it for up to 12 steps, towards 0.12 eV/Å. Atoms tagged 0 stayed where the potentials put them, and those tagged 2 moved as one body. A threshold shift is the vacuum step of a blank, which is the same stack with a layer of HfO₂, less this stack's. The learned potential is poor for open 4f shells, so it melted Y in place of Gd, and only the DFT relaxation tells the two apart. There Gd is trivalent, with its 4f electrons held in the core, so their levels are left out of the gap. The learned potential is poor for open 4f shells, so it melted La in place of Pr, and only the DFT relaxation tells the two apart. There Pr is trivalent, with its 4f electrons held in the core, so their levels are left out of the gap. Our DFT code has no PAW file of Eu, Gd or Yb with 4f in the core, so VASP calculated these cells. The undoped ones are our DFT code's.", "check_against_measurements": "This method missed its check: for six elements, differences between mean shifts were 0.32 V off, where 0.25 was allowed and predicting no change gives 0.44. That supports a large change's direction, and not its size. The other quantities are unchecked. Measured with Gd alone, in other stacks: about −0.35 V from a cap of unknown dose, though +0.11 V without the gate's silicon overlayer (Caraveo-Frescas et al., Applied Physics Letters, 2012). No measured shift was compared for Pr.", "limits": "There is no silicon channel, gate metal or fixed charge, and the layer was put at the interface by hand. The potentials have no explicit long-range electrostatics. PET-MAD's energies favour large dipoles more than r²SCAN's do, so it probably exaggerates differences between layers. The slab's free faces can set its gap. The melt's height is fixed by an assumed volume for each oxide, which the added thickness mostly repeats.", "note": "This is one small glass. Its step scatters from glass to glass by 0.6 to 1.2 V, depending on the layer, so only the mean of many is a prediction. A state's shares are of its weight inside VASP's PAW spheres, and another division would give other shares.", "caution": "Some of these results are doubtful; see the notes after them.", "zero_of_the_shifts": "The blank only adds HfO₂ to HfO₂, which should shift nothing, yet its vacuum step lies 0.26 ± 0.05 V from that of the stack with no layer, for an unknown cause. So the zero of these shifts is unsure by about that much, and those from the blank were mostly more negative than the measured ones.", "threshold_shift_of_all_cells_V": {"mean": -0.551, "standard_error": 0.065, "cells": 128, "mean_from_the_stack_with_no_layer": -0.287}, "r2SCAN": {"vacuum_step_hafnia_less_silica_eV": -1.954, "slab_gap_eV": 3.849, "highest_filled_state_shares": {"O": 0.96, "Si": 0.01, "Hf": 0.0, "Pr": 0.02, "Gd": 0.0}, "lowest_empty_state_shares": {"O": 0.14, "Si": 0.0, "Hf": 0.85, "Pr": 0.0, "Gd": 0.0}, "threshold_shift_V": 0.384, "largest_force_left_eV_per_angstrom": 0.991, "dopants": {"Gd": {"effective_coordination_number": 5.26, "oxygen_bond_angstrom": 2.315, "share_of_its_oxygens_on_Si": 0.44, "share_of_its_oxygens_on_Hf": 0.33}, "Pr": {"effective_coordination_number": 4.67, "oxygen_bond_angstrom": 2.378, "share_of_its_oxygens_on_Si": 0.61, "share_of_its_oxygens_on_Hf": 0.3}}, "Si_O_Si_bridges": 42, "oxygens_on_one_Si": 13, "O_O_bonds": 0}, "structure_from_the_learned_potentials": {"cell_angstrom": [10.5, 10.5, 29.0], "elements": "O Si Si O O Si Si O O Si O O O O O O Si Si O O O O O Si O O O O O Si O O Si Si Si O O O O O Si O Si O O Si O Si O O O O O O Si Si Si O Si O Si O O O O O Si Si Si O O O O O O O Hf O O Hf Hf O Hf O Hf O O Hf O O O Hf O O Hf O Hf O O Hf O O O O Hf O O O Hf Hf O O O Hf O Hf O Hf O O O Hf O Hf O Hf O O O Hf O O Hf O O Hf O Hf O O O Hf O O O O Pr O O O O O O Gd Pr Pr O Pr Pr O Pr O Gd O", "tags": "01110110100100100000110011110000010110001101001101000110001101001101100012212112121121211212222111121122221221122221211121122112121112212211212211111111111111111111", "positions_angstrom": [[3.617, 1.126, 7.183], [1.031, 8.532, 11.124], [7.062, 1.824, 10.842], [10.147, 7.69, 10.656], [2.63, 7.328, 5.357], [7.06, 6.115, 11.656], [1.376, 1.129, 10.539], [6.095, 4.151, 5.594], [4.354, 7.408, 13.528], [1.507, 3.139, 5.98], [9.418, 0.23, 5.811], [1.949, 7.992, 9.834], [2.141, 4.634, 5.741], [0.182, 6.115, 5.803], [6.217, 2.85, 9.93], [10.441, 2.784, 5.647], [6.279, 2.517, 5.784], [1.749, 6.162, 6.133], [7.219, 9.412, 6.662], [8.988, 1.961, 7.734], [1.136, 10.075, 10.6], [8.019, 0.817, 9.974], [2.459, 2.173, 5.083], [8.832, 9.543, 6.763], [7.989, 2.458, 11.992], [4.571, 8.4, 10.958], [6.526, 5.061, 12.783], [7.339, 7.594, 12.258], [9.32, 8.074, 6.367], [2.61, 7.685, 8.452], [4.846, 8.746, 6.124], [6.202, 2.205, 7.383], [6.778, 5.261, 6.584], [9.026, 7.786, 16.016], [9.443, 6.507, 6.739], [10.48, 1.623, 9.786], [6.401, 0.422, 13.95], [1.699, 2.822, 7.574], [9.465, 6.393, 8.37], [7.808, 2.2, 5.332], [0.145, 9.274, 14.162], [5.927, 6.254, 10.465], [3.26, 8.761, 5.9], [9.549, 8.732, 17.283], [5.09, 1.649, 5.067], [9.194, 1.832, 6.109], [2.663, 1.619, 9.648], [3.818, 8.436, 12.425], [9.324, 9.931, 8.262], [0.372, 5.134, 10.327], [3.969, 6.852, 8.766], [2.619, 8.9, 7.378], [6.53, 4.688, 8.084], [10.278, 7.831, 14.928], [5.187, 0.76, 12.895], [3.077, 2.262, 8.211], [6.088, 8.315, 7.03], [6.265, 6.781, 6.54], [9.769, 6.243, 9.987], [10.48, 9.07, 12.566], [3.602, 1.123, 5.553], [1.415, 1.785, 12.015], [8.343, 5.433, 6.24], [1.749, 6.509, 7.74], [7.619, 8.265, 15.394], [8.447, 5.657, 10.851], [5.746, 3.326, 8.461], [9.267, 0.926, 8.937], [5.129, 7.454, 9.751], [5.972, 8.356, 8.662], [3.092, 10.142, 5.05], [4.138, 3.494, 8.311], [4.345, 6.383, 19.394], [0.292, 7.926, 21.927], [0.34, 9.677, 23.881], [9.688, 9.465, 19.938], [1.706, 9.676, 22.406], [1.932, 4.164, 13.719], [8.69, 2.712, 16.317], [6.955, 2.669, 22.425], [0.512, 7.883, 19.785], [5.544, 0.924, 21.936], [7.813, 2.571, 18.018], [1.142, 0.315, 18.014], [9.547, 4.42, 23.517], [1.96, 7.851, 18.343], [8.399, 9.673, 23.947], [0.246, 4.504, 19.787], [3.867, 4.034, 18.524], [8.066, 4.419, 22.138], [8.91, 6.263, 16.662], [6.955, 6.17, 22.425], [3.142, 9.674, 23.941], [8.401, 6.173, 23.947], [1.706, 2.675, 22.404], [6.754, 9.868, 20.084], [5.455, 8.038, 19.645], [2.892, 5.67, 16.163], [8.976, 4.041, 18.969], [6.958, 9.671, 22.42], [1.646, 9.69, 20.283], [4.224, 9.592, 20.178], [5.585, 2.669, 23.897], [5.54, 4.418, 21.938], [1.705, 6.176, 22.406], [2.821, 7.926, 22.122], [5.155, 3.614, 15.624], [8.07, 7.921, 22.133], [9.545, 7.922, 23.516], [5.422, 4.561, 19.752], [6.75, 6.122, 20.252], [5.541, 7.915, 21.938], [8.4, 2.669, 23.95], [9.547, 0.922, 23.515], [5.586, 6.167, 23.897], [2.909, 9.784, 18.551], [0.29, 4.424, 21.925], [5.303, 0.893, 19.858], [3.87, 0.965, 15.939], [4.078, 10.031, 12.95], [0.342, 2.675, 23.882], [4.335, 2.518, 17.037], [6.359, 2.689, 20.283], [4.288, 4.423, 23.519], [5.585, 9.671, 23.888], [2.769, 5.858, 18.073], [1.557, 6.103, 20.3], [2.824, 0.923, 22.12], [7.645, 0.228, 17.062], [4.288, 7.922, 23.519], [4.612, 8.865, 17.834], [1.095, 4.774, 18.024], [0.332, 0.797, 19.781], [2.82, 4.428, 22.123], [0.341, 6.173, 23.883], [8.229, 9.615, 18.569], [0.294, 0.929, 21.925], [4.29, 0.922, 23.517], [5.912, 1.75, 17.973], [1.076, 2.671, 20.208], [8.072, 0.922, 22.13], [8.043, 5.947, 18.478], [3.143, 2.674, 23.933], [3.143, 6.176, 23.938], [9.091, 1.239, 18.887], [7.129, 7.862, 18.386], [3.975, 5.145, 14.076], [6.651, 4.461, 18.15], [2.22, 8.201, 12.259], [9.372, 4.19, 13.909], [4.442, 2.133, 13.201], [1.357, 10.107, 14.802], [9.61, 6.448, 19.605], [2.43, 1.498, 14.12], [7.304, 3.308, 14.141], [8.063, 9.573, 12.531], [9.356, 10.273, 14.477], [5.868, 9.669, 15.899], [10.421, 3.721, 11.957], [3.624, 1.199, 18.837], [0.48, 4.522, 15.547], [6.023, 0.716, 11.477], [10.19, 0.804, 16.28], [1.067, 2.306, 15.65]]}, "structure_after_r2SCAN": {"cell_angstrom": [10.5, 10.5, 29.0], "elements": "O Si Si O O Si Si O O Si O O O O O O Si Si O O O O O Si O O O O O Si O O Si Si Si O O O O O Si O Si O O Si O Si O O O O O O Si Si Si O Si O Si O O O O O Si Si Si O O O O O O O Hf O O Hf Hf O Hf O Hf O O Hf O O O Hf O O Hf O Hf O O Hf O O O O Hf O O O Hf Hf O O O Hf O Hf O Hf O O O Hf O Hf O Hf O O O Hf O O Hf O O Hf O Hf O O O Hf O O O O Pr O O O O O O Gd Pr Pr O Pr Pr O Pr O Gd O", "tags": "01110110100100100000110011110000010110001101001101000110001101001101100012212112121121211212222111121122221221122221211121122112121112212211212211111111111111111111", "positions_angstrom": [[3.617, 1.126, 7.183], [1.03, 8.561, 11.077], [7.017, 1.784, 10.751], [10.129, 7.711, 10.68], [2.63, 7.328, 5.357], [7.062, 6.202, 11.574], [1.432, 1.136, 10.494], [6.095, 4.151, 5.594], [4.48, 7.926, 13.65], [1.507, 3.139, 5.98], [9.418, 0.23, 5.811], [1.91, 7.908, 9.829], [2.141, 4.634, 5.741], [0.182, 6.115, 5.803], [6.225, 2.901, 9.933], [10.441, 2.784, 5.647], [6.279, 2.517, 5.784], [1.749, 6.162, 6.133], [7.219, 9.412, 6.662], [8.988, 1.961, 7.734], [1.454, 10.068, 10.505], [8.037, 0.822, 9.938], [2.459, 2.173, 5.083], [8.832, 9.543, 6.763], [7.888, 2.389, 11.966], [4.504, 8.364, 10.94], [6.418, 5.253, 12.756], [7.315, 7.7, 12.05], [9.32, 8.074, 6.367], [2.61, 7.685, 8.452], [4.846, 8.746, 6.124], [6.202, 2.205, 7.383], [6.778, 5.261, 6.584], [9.148, 8.066, 15.629], [9.443, 6.507, 6.739], [10.501, 1.55, 9.77], [6.222, 0.193, 13.697], [1.699, 2.822, 7.574], [9.465, 6.393, 8.37], [7.808, 2.2, 5.332], [0.234, 9.685, 13.903], [5.919, 6.236, 10.396], [3.26, 8.761, 5.9], [9.471, 8.993, 16.968], [5.09, 1.649, 5.067], [9.194, 1.832, 6.109], [2.716, 1.68, 9.664], [3.73, 8.618, 12.364], [9.324, 9.931, 8.262], [0.38, 5.16, 10.289], [3.969, 6.852, 8.766], [2.619, 8.9, 7.378], [6.53, 4.688, 8.084], [10.472, 8.215, 14.672], [5.114, 0.764, 12.635], [3.077, 2.262, 8.211], [6.088, 8.315, 7.03], [6.265, 6.781, 6.54], [9.783, 6.272, 9.973], [10.523, 9.406, 12.329], [3.602, 1.123, 5.553], [1.34, 1.89, 11.916], [8.343, 5.433, 6.24], [1.749, 6.509, 7.74], [7.808, 8.426, 14.828], [8.452, 5.641, 10.84], [5.746, 3.326, 8.461], [9.279, 0.915, 8.91], [5.12, 7.459, 9.732], [5.972, 8.356, 8.662], [3.092, 10.142, 5.05], [4.138, 3.494, 8.311], [4.21, 6.695, 19.019], [0.207, 8.337, 21.33], [0.256, 10.088, 23.285], [9.559, 9.911, 19.458], [1.622, 10.086, 21.81], [1.975, 4.34, 13.378], [8.309, 2.932, 15.959], [6.871, 3.079, 21.829], [0.361, 8.364, 19.18], [5.459, 1.334, 21.34], [7.582, 3.017, 17.726], [1.009, 0.663, 17.494], [9.462, 4.83, 22.921], [1.799, 8.312, 17.763], [8.314, 10.084, 23.351], [0.164, 4.935, 19.228], [3.741, 4.434, 18.052], [7.982, 4.829, 21.542], [8.993, 6.538, 16.227], [6.87, 6.58, 21.828], [3.057, 10.084, 23.345], [8.316, 6.584, 23.35], [1.621, 3.085, 21.808], [6.648, 10.173, 19.613], [5.315, 8.358, 19.067], [2.845, 6.183, 15.726], [8.875, 4.434, 18.486], [6.874, 10.081, 21.824], [1.54, 10.1, 19.726], [4.169, 9.977, 19.403], [5.5, 3.08, 23.301], [5.455, 4.829, 21.342], [1.62, 6.586, 21.81], [2.737, 8.337, 21.526], [4.569, 3.695, 15.224], [7.985, 8.331, 21.537], [9.461, 8.332, 22.92], [5.308, 4.953, 19.207], [6.661, 6.506, 19.7], [5.456, 8.325, 21.342], [8.315, 3.079, 23.354], [9.463, 1.333, 22.919], [5.501, 6.578, 23.301], [2.851, 10.229, 17.774], [0.205, 4.835, 21.329], [5.207, 1.259, 19.324], [3.555, 0.812, 16.131], [3.784, 10.287, 12.575], [0.258, 3.086, 23.286], [3.886, 2.722, 16.786], [6.412, 3.092, 19.714], [4.204, 4.834, 22.923], [5.5, 10.082, 23.292], [2.665, 6.394, 17.63], [1.466, 6.548, 19.706], [2.739, 1.334, 21.524], [7.14, 0.238, 16.59], [4.204, 8.333, 22.923], [4.354, 8.765, 17.284], [1.024, 5.251, 17.485], [0.214, 1.16, 19.233], [2.735, 4.838, 21.527], [0.257, 6.584, 23.287], [8.038, 9.956, 18.069], [0.21, 1.339, 21.329], [4.205, 1.332, 22.921], [5.679, 2.23, 17.522], [0.922, 3.08, 19.626], [7.988, 1.332, 21.534], [7.985, 6.33, 17.99], [3.058, 3.085, 23.337], [3.058, 6.587, 23.342], [8.961, 1.544, 18.211], [6.959, 8.167, 17.78], [3.931, 5.505, 13.817], [6.541, 4.92, 17.604], [2.171, 8.099, 12.279], [9.302, 4.24, 13.705], [4.655, 2.265, 12.953], [1.396, 10.604, 14.485], [9.505, 6.838, 19.14], [2.495, 2.021, 13.833], [7.099, 3.384, 13.921], [8.041, 9.682, 12.429], [9.382, 10.6, 14.205], [5.72, 9.264, 15.433], [10.175, 3.641, 11.721], [3.403, 1.69, 18.632], [0.511, 4.988, 15.102], [5.973, 0.632, 11.247], [10.093, 1.37, 15.901], [1.178, 2.827, 15.522]]}, "notes_on_the_results": {"known_limit": "Where our DFT code holds a lanthanide's 4f shell in the core, it uses pslibrary's PAW files with an added f projector. That projector was set by agreement with VASP, so a repeat in VASP isn't wholly independent. "}, "run_times": ["melt and quench of 2 cells with the learned potential PET-MAD, 64 runs (164 atoms): 1,934 to 5,823 s each on 4 vCPUs (AMD EPYC, Intel Xeon).", "r²SCAN relaxation in VASP, 128 runs (164 atoms): 898 to 4,539 s each on 16 vCPUs (AMD EPYC, Intel Xeon).", "HSE06 single point in VASP, 4 runs (164 atoms): 1,324 to 2,390 s each on 16 vCPUs (AMD EPYC, Intel Xeon)."]}